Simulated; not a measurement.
{"formula": "BiMnO(PO4)", "space_group": "P-1", "property": "phonon spectrum", "method": {"name": "harmonic phonons by finite displacements in r²SCAN+U", "program": "The DFT code for the forces and phonopy 4.13 for the interpolation, with our own scripts for the force constants and sums", "known_error": "In our tests of r²SCAN on magnetic insulators, mostly with a U, the highest optical frequency at Γ, without any longitudinal shift, was typically 1% from the measured one and at worst 35% (17 crystals), and the entropy, which lacks the spins' part, up to 22% too low (4)."}, "notes": ["The force constants are from frozen waves at 8 distinct wavevectors, on a superlattice that is at least 10 Å across.", "The LO–TO splitting is from Born charges and ε∞ found by perturbation theory with PBEsol+U, on the crystal as relaxed in PBEsol+U, with a U of 3.9 eV on Mn, so the longitudinal modes and the highest frequency are less sure than the rest.", "The optical frequencies at Γ are without the shift of the longitudinal modes.", "The sums over the modes are given whether or not the crystal survives to each temperature, and leave out anharmonicity, thermal expansion and the spins' part.", "An instability between the calculated wavevectors could be missed, as could a weak one to a uniform strain.", "The Debye temperature is that of a Debye spectrum with the same mean frequency, and can lie far from the usual one, which rests on the sound waves.", "Wavevectors q are in the reciprocal axes of the conventional cell.", "The vibrations are calculated without spin–orbit coupling, which can shift them with such heavy atoms.", "The remaining notes are on the crystal's structure and ground state.", "In our tests on oxides of divalent Mn or Ni, the gap in r²SCAN with a U was mostly too narrow, by up to 1.8 eV.", "With spin–orbit coupling a gap in r²SCAN+U is usually too narrow, so it needn't be nearer the real one than the gap without.", "r²SCAN+U can choose the wrong magnetic order, or give one to a crystal that really has none."], "caution": "Some of these results are doubtful; see the notes after them.", "structure": {"cell": {"a": 5.322, "b": 6.748, "c": 6.792, "alpha": 110.26, "beta": 107.37, "gamma": 97.79}, "sites": [["Bi", "2i", 0.105, 0.2695, 0.047], ["Mn", "2i", 0.3298, 0.8718, 0.7085], ["P", "2i", 0.3349, 0.3247, 0.6212], ["O", "2i", 0.1063, 0.2815, 0.395], ["O", "2i", 0.2207, 0.176, 0.7219], ["O", "2i", 0.2626, 0.9998, 0.0451], ["O", "2i", 0.4057, 0.7285, 0.4106], ["O", "2i", 0.4048, 0.5695, 0.7833]], "relaxed_in": "r²SCAN+U (U = 1.7 eV on Mn)", "starting_structure": "a calculated one from the Open Quantum Materials Database"}, "values": {"has_imaginary_modes": false, "highest_frequency_cm-1": 1098, "optical_frequencies_at_gamma_cm-1": [60, 88, 106, 119, 124, 126, 141, 144, 156, 162, 179, 196, 197, 208, 222, 225, 233, 235, 235, 269, 280, 304, 313, 402, 403, 413, 437, 453, 458, 522, 542, 550, 557, 568, 579, 583, 596, 938, 942, 951, 961, 982, 1000, 1048, 1049], "highest_longitudinal_frequency_at_gamma_cm-1": 1098, "frequencies_at_zone_boundary_cm-1": {"q = (0, 1/2, 1/2)": [37, 66, 71, 85, 93, 102, 110, 126, 127, 135, 149, 164, 177, 190, 190, 196, 207, 219, 230, 232, 259, 263, 281, 282, 304, 324, 403, 414, 422, 422, 445, 463, 531, 545, 563, 566, 570, 572, 591, 597, 937, 940, 963, 976, 1010, 1039, 1056, 1061], "q = (1/2, 1/2, 0)": [45, 62, 68, 78, 92, 111, 123, 129, 134, 138, 150, 152, 168, 177, 195, 202, 213, 216, 220, 225, 240, 241, 275, 286, 314, 331, 403, 405, 434, 439, 474, 498, 528, 541, 545, 555, 557, 572, 585, 603, 939, 940, 949, 960, 991, 992, 1070, 1084], "q = (0, 1/2, 0)": [46, 63, 65, 74, 82, 111, 120, 120, 137, 143, 145, 163, 171, 183, 185, 188, 198, 212, 223, 233, 247, 247, 271, 276, 317, 318, 396, 408, 425, 442, 452, 464, 538, 546, 560, 568, 578, 583, 585, 608, 939, 940, 949, 966, 980, 1043, 1047, 1074], "q = (1/2, 0, 0)": [50, 61, 64, 69, 85, 106, 116, 119, 128, 140, 156, 158, 160, 178, 192, 203, 209, 212, 227, 234, 238, 252, 270, 283, 306, 331, 404, 413, 431, 460, 473, 488, 526, 546, 547, 557, 561, 569, 587, 597, 938, 938, 950, 964, 987, 999, 1062, 1097], "q = (0, 0, 1/2)": [50, 51, 63, 85, 106, 107, 111, 116, 130, 141, 152, 153, 161, 170, 184, 198, 215, 221, 229, 242, 254, 259, 276, 287, 318, 330, 411, 413, 419, 430, 454, 464, 520, 540, 562, 564, 569, 584, 587, 592, 935, 943, 963, 966, 1004, 1042, 1048, 1088], "q = (1/2, 0, 1/2)": [52, 61, 71, 81, 91, 114, 119, 126, 134, 137, 141, 146, 154, 178, 193, 211, 215, 220, 226, 232, 260, 263, 280, 282, 311, 344, 406, 410, 415, 440, 472, 488, 530, 544, 554, 554, 560, 566, 589, 599, 936, 938, 971, 974, 988, 1017, 1060, 1076], "q = (1/2, 1/2, 1/2)": [60, 62, 70, 81, 86, 113, 119, 130, 130, 132, 157, 158, 176, 188, 190, 197, 208, 214, 224, 240, 259, 272, 274, 282, 303, 342, 396, 422, 425, 437, 478, 485, 526, 538, 543, 555, 565, 570, 590, 600, 937, 938, 966, 976, 995, 1010, 1064, 1075]}, "dispersion_cm-1": {"(ζ, 0, 0)": {"ζ = 0": [0, 0, 0, 60, 88, 111, 121, 124, 126, 141, 149, 162, 171, 179, 197, 197, 209, 225, 226, 233, 235, 269, 271, 280, 313, 320, 403, 412, 424, 437, 458, 485, 524, 546, 550, 557, 568, 579, 596, 601, 938, 942, 951, 962, 982, 1017, 1047, 1092], "ζ = 1/4*": [28, 35, 60, 67, 88, 103, 114, 120, 132, 140, 149, 161, 166, 184, 189, 202, 206, 219, 228, 233, 235, 262, 270, 281, 308, 327, 403, 414, 426, 449, 466, 488, 519, 544, 547, 560, 570, 576, 587, 600, 938, 940, 950, 962, 984, 1010, 1056, 1094], "ζ = 1/2": [50, 61, 64, 69, 85, 106, 116, 119, 128, 140, 156, 158, 160, 178, 192, 203, 209, 212, 227, 234, 238, 252, 270, 283, 306, 331, 404, 413, 431, 460, 473, 488, 526, 546, 547, 557, 561, 569, 587, 597, 938, 938, 950, 964, 987, 999, 1062, 1097]}, "(0, ζ, 0)": {"ζ = 0": [0, 0, 0, 60, 88, 116, 122, 124, 126, 141, 144, 162, 174, 179, 197, 197, 210, 225, 231, 233, 235, 243, 269, 300, 304, 313, 403, 411, 422, 437, 455, 458, 535, 549, 557, 568, 579, 582, 596, 602, 939, 942, 951, 963, 982, 1042, 1047, 1068], "ζ = 1/4*": [28, 38, 57, 63, 83, 115, 118, 121, 129, 143, 151, 159, 177, 180, 184, 197, 206, 211, 226, 232, 245, 248, 270, 289, 308, 318, 398, 412, 422, 441, 453, 460, 533, 547, 561, 568, 579, 584, 589, 606, 938, 941, 950, 965, 980, 1043, 1047, 1071], "ζ = 1/2": [46, 63, 65, 74, 82, 111, 120, 120, 137, 143, 145, 163, 171, 183, 185, 188, 198, 212, 223, 233, 247, 247, 271, 276, 317, 318, 396, 408, 425, 442, 452, 464, 538, 546, 560, 568, 578, 583, 585, 608, 939, 940, 949, 966, 980, 1043, 1047, 1074]}, "(0, 0, ζ)": {"ζ = 0": [0, 0, 0, 60, 88, 107, 124, 124, 126, 141, 146, 157, 162, 179, 197, 203, 220, 225, 233, 235, 235, 264, 269, 288, 313, 317, 403, 413, 420, 437, 458, 466, 524, 542, 557, 568, 568, 579, 584, 596, 938, 942, 951, 982, 986, 1045, 1047, 1082], "ζ = 1/4*": [26, 42, 58, 73, 92, 106, 113, 122, 128, 142, 148, 154, 163, 178, 192, 198, 215, 225, 228, 239, 249, 259, 268, 298, 307, 325, 403, 413, 423, 433, 455, 465, 522, 539, 558, 567, 570, 581, 586, 595, 935, 942, 956, 974, 996, 1044, 1048, 1085], "ζ = 1/2": [50, 51, 63, 85, 106, 107, 111, 116, 130, 141, 152, 153, 161, 170, 184, 198, 215, 221, 229, 242, 254, 259, 276, 287, 318, 330, 411, 413, 419, 430, 454, 464, 520, 540, 562, 564, 569, 584, 587, 592, 935, 943, 963, 966, 1004, 1042, 1048, 1088]}}, "density_of_states": {"bin_width_cm-1": 100, "percent_of_modes": [10, 22, 18, 5, 12, 16, 1, 0, 0, 10, 6]}, "mean_frequency_cm-1": 410, "mean_frequency_by_element_cm-1": {"Bi": 109, "Mn": 186, "P": 629, "O": 471}, "debye_temperature_of_the_mean_frequency_K": 786, "widest_gap_cm-1": 325, "branch_groups": [{"branches": 26, "range_cm-1": [0, 356], "kinetic_energy_percent": {"O": 47, "Bi": 23, "Mn": 23}}, {"branches": 6, "range_cm-1": [390, 498], "kinetic_energy_percent": {"O": 96}}, {"branches": 8, "range_cm-1": [518, 609], "kinetic_energy_percent": {"O": 81, "P": 17}}, {"branches": 8, "range_cm-1": [934, 1098], "kinetic_energy_percent": {"O": 68, "P": 32}}], "zero_point_energy_meV_per_atom": 76.2, "vibrational_free_energy_meV_per_atom": {"50 K": 76, "100 K": 74, "200 K": 63, "298 K": 46, "600 K": -42, "1000 K": -213}, "vibrational_entropy_J_per_K_mol_atoms": {"50 K": 1.9, "100 K": 6.1, "200 K": 14.0, "298 K": 20.5, "600 K": 34.7, "1000 K": 46.6}, "isochoric_heat_capacity_J_per_K_mol_atoms": {"50 K": 3.7, "100 K": 8.5, "200 K": 14.5, "298 K": 17.9, "600 K": 22.3, "1000 K": 23.9}, "isochoric_specific_heat_at_298_K_J_per_g_K": 0.382, "mean_on_site_force_constant_N_per_m": {"Bi": 229, "Mn": 134, "P": 961, "O": 285}, "rms_displacement_along_one_axis_at_298_K_Å": null, "rms_displacement_along_one_axis_at_0_K_Å": null, "rms_displacement_by_axis_at_298_K_Å": null}, "ground_state": {"method": "r²SCAN+U", "program": "dft", "energy_above_hull_meV_per_atom": 0, "magnetic_order": "antiferromagnetic"}, "notes_on_the_results": {"notes": ["No mode is imaginary at the wavevectors that were calculated. Between them the interpolation dips to 8i cm⁻¹ in a few modes, which is probably its own error.", "The zone's boundary is listed only where a wave doubles the cell. The softest mode there has 67% of its kinetic energy on Bi, 14% on O and 13% on Mn. Bi moves furthest.", "The displacements are unsettled and may be far off, and the sums at 50 to 200 K are less sure than the rest, since they rest on the longest waves, which the interpolation makes too soft.", "The forces are those of its calculated antiferromagnetic order at 0 K.", "The dispersion's lines are in the reciprocal axes of the conventional cell, and run from Γ up to the wave that doubles the primitive cell. A point with * is interpolated, which is least sure for the lowest branches, and can make a real mode imaginary. At ζ = 0 the longitudinal modes have their shift for that direction. Here the interpolation may well make the lowest modes too soft."]}, "run_times": {"this_property": ["r²SCAN+U single point, 217 runs (spin-polarised): from 14 s (32 atoms, 48 k-points) to 2.6 min (64 atoms, 24 k-points) on 16 vCPUs, summing to 3.3 h.", "PBEsol+U single point, 2 runs (32 atoms, spin-polarised): 10 s (24 k-points) and 37 s (96 k-points) on 16 vCPUs.", "PBEsol+U relaxation (32 atoms, 24 k-points, spin-polarised, 8 steps): 17 s on 16 vCPUs (AMD EPYC).", "PBEsol+U single point with band energies, 3 runs (32 atoms, 96 k-points, spin-polarised): from 27 s (bands at 15 k-points) to 50 s (bands at 107 k-points) on 16 vCPUs (AMD EPYC), summing to 1.9 min.", "PBEsol+U DFPT permittivity and Born charges with their ground state (32 atoms, 24 k-points, further k-points of its own for the field's response, spin-polarised): 45 s on 16 vCPUs (AMD EPYC).", "phonopy, phonon spectrum and thermal properties from given force constants (16 atoms): 9 s on 4 vCPUs (AMD EPYC).", "phonopy, phonon density of states from given force constants (16 atoms): 5 s on 4 vCPUs (AMD EPYC).", "phonopy, phonon dispersion from given force constants (16 atoms): 2 s on 4 vCPUs (AMD EPYC).", "Together these used 53 vCPU-hours."]}}